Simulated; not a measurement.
{"material": "HfO2 with Lu on 18.8% of the cation sites and compensating vacancies on 4.69% of the O sites, stress-free", "wanted": "its permittivity, stiffness and piezoelectric constants", "series": ["HfO2 with 6 X on cation sites and 3 anion vacancies, in a cell of 32 formula units, stress-free: the element X changes", "Fluorite oxides with 6 Lu on cation sites and 3 anion vacancies, in a cell of 32 formula units, stress-free: the host changes", "HfO2 with 2n Lu on cation sites and n anion vacancies, in a cell of 32 formula units, stress-free: the number n changes"], "method": "Plane-wave PAW DFT in our DFT code, at 0 K, in a neutral periodic cell of 32 formula units, Hf26Lu6O61, with a smooth cutoff centred at 570 eV (510 in HSE06). Structures were searched with the learned potential PET-MAD, and relaxed on the forces of r²SCAN+rVV10. The cations are in one fixed quasi-random arrangement. Vacancies and guest anions are on the lowest sites that a search of each stress-free phase found. The search for the tetragonal phase leans against forms in which Hf and Zr lose their eighth bond, so such a form can lie lower. The cell's edges are relaxed and its angles held, but for the monoclinic one. Values in r²SCAN, PBEsol, LDA and HSE06 are each relaxed again in that functional, on its own lattice. Gaps are between the last filled and the first empty level on four k-points that include Γ, after a search for lower electronic states. Optical permittivities and Born charges are by perturbation theory, on k-points that our DFT code refines. The ions' harmonic response, the stiffness and the Berry phases are by finite differences on the k-point (¼, ¼, ¼), and in HSE06 on those four points.", "definitions": "Permittivities are relative and at fixed strain, stiffnesses are at fixed field, and piezoelectric constants are the proper ones. All are those of one domain, with no part from moving walls, hopping defects or a change of phase. Axes 1, 2 and 3 are x, y and z, which lie along or near each cell's a, b and c. In the polar phase a is the long axis, and c points along the polarisation as counted from the fluorite structure. The tetragonal phase has a cell like the fluorite's, and its fourfold axis is that of its largest shift, which is usually a. d33f is along c, with the plane across it clamped. A mean is a third of the trace. The effective polar frequency is that at which one vibration with all the Born charges' strength would give the ions' part of the permittivity. The shifts are means along axis 3, for a field or a strain along it, and linearity is tested only there. Coordinations are Hoppe's effective ones.", "known_errors": ["Mean errors of r²SCAN+rVV10 against measurements at room temperature, with marks that were set beforehand: monoclinic and polar fluorites' static permittivity, 17% on 4 values (mark 25%); bulk yttria-stabilised zirconia's static permittivity, 21% on 4 values (mark 20%) and 44% on 1 change with doping, which misses; doped tetragonal and cubic films' static permittivity, 41% on 6 values (mark 25%), which misses; yttria-stabilised zirconia's optical permittivity, 9% on 1 value (mark 10%).", "For HfO2 and its alloys alone, the sizes were off by these amounts: static permittivity −31 to +145% (8 values).", "For ZrO2 and its alloys alone, the sizes were off by these amounts: static permittivity −11 to +27% (6 values); optical permittivity +9% (1 value).", "Laboratories differ by up to about half on these permittivities. Stiffnesses, piezoelectric constants, strained films and uncompensated vacancies weren't checked against measurements.", "Against denser k-meshes, in one or two doped cells, the semilocal permittivities, stiffnesses and e33 moved by 0.2% at most, and the shears' e by under 2%, but the one k-point splits tetragonal HfO2's two equal principal values by up to 6%.", "In 16 polar cells VASP, along our DFT code's patterns of shifts, differed on average by 2.9% in the ions' part of ε33, 3.7% in e33 and 0.6% in C33.", "In 3 doped hafnias, the standard deviation between two or three quasi-random arrangements was 0 to 2% in the monoclinic phase's mean static permittivity, 1 to 5% in the polar one's, 18 to 39% in the tetragonal one's and 7 to 43% in e33.", "In 5 doped zirconias, the standard deviation between two or three quasi-random arrangements was 0 to 1% in the monoclinic phase's mean static permittivity, 1 to 10% in the polar one's, 2 to 7% in the tetragonal one's and 3 to 32% in e33."], "doubts": ["Some of these results are doubtful; see the notes after them."], "phases": {"polar orthorhombic (Pca2₁)": {"mean_static_permittivity": {"r²SCAN+rVV10": 23.8, "r²SCAN": 23.6, "PBEsol": 25.1, "HSE06": 22.7}, "static_permittivity_11_22_33": {"r²SCAN+rVV10": [20.1, 23.9, 27.4], "r²SCAN": [20.2, 24.0, 26.5], "PBEsol": [21.2, 25.7, 28.4], "HSE06": [19.6, 23.0, 25.6]}, "mean_optical_permittivity": {"r²SCAN+rVV10": 4.55, "r²SCAN": 4.52, "PBEsol": 4.93, "HSE06": 4.24}, "e33_C_per_m2": {"r²SCAN+rVV10": 0.32, "r²SCAN": 0.15, "PBEsol": 0.19, "HSE06": 0.19}, "e31_C_per_m2": {"r²SCAN+rVV10": 1.17, "r²SCAN": 0.58, "PBEsol": 0.94, "HSE06": 0.6}, "e32_C_per_m2": {"r²SCAN+rVV10": -0.07, "r²SCAN": -0.18, "PBEsol": -0.07, "HSE06": -0.13}, "e15_C_per_m2": {"r²SCAN+rVV10": 0.42, "r²SCAN": 0.29, "PBEsol": 0.36, "HSE06": 0.3}, "e24_C_per_m2": {"r²SCAN+rVV10": 0.92, "r²SCAN": 0.79, "PBEsol": 0.87, "HSE06": 0.72}, "d33_pm_per_V": {"r²SCAN+rVV10": 0.8, "r²SCAN": 0.4, "PBEsol": 0.3, "HSE06": 0.5}, "d31_pm_per_V": {"r²SCAN+rVV10": 4.7, "r²SCAN": 2.2, "PBEsol": 3.7, "HSE06": 2.2}, "d32_pm_per_V": {"r²SCAN+rVV10": -1.9, "r²SCAN": -1.4, "PBEsol": -1.5, "HSE06": -1.2}, "d15_pm_per_V": {"r²SCAN+rVV10": 8.1, "r²SCAN": 5.3, "PBEsol": 7.0, "HSE06": 5.4}, "d24_pm_per_V": {"r²SCAN+rVV10": 17.2, "r²SCAN": 13.0, "PBEsol": 15.8, "HSE06": 11.7}, "d33f_pm_per_V": {"r²SCAN+rVV10": 1.25, "r²SCAN": 0.49, "PBEsol": 0.74, "HSE06": 0.6}, "C11_C22_C33_GPa": {"r²SCAN+rVV10": [328, 418, 407], "r²SCAN": [331, 409, 400], "PBEsol": [322, 397, 388], "HSE06": [327, 411, 400]}, "C23_C13_C12_GPa": {"r²SCAN+rVV10": [138, 101, 135], "r²SCAN": [133, 101, 131], "PBEsol": [133, 103, 130], "HSE06": [130, 96, 126]}, "C44_C55_C66_GPa": {"r²SCAN+rVV10": [60, 58, 87], "r²SCAN": [64, 58, 86], "PBEsol": [59, 55, 82], "HSE06": [65, 57, 86]}, "Hill_bulk_and_shear_moduli_GPa": {"r²SCAN+rVV10": [207, 86], "r²SCAN": [206, 88], "PBEsol": [201, 83], "HSE06": [202, 88]}, "gap_eV": {"r²SCAN+rVV10": 4.52, "r²SCAN": 4.55, "PBEsol": 4.01, "HSE06": 5.65}, "lattice_constants_A": {"r²SCAN+rVV10": [5.193, 5.068, 5.114], "r²SCAN": [5.213, 5.079, 5.129], "PBEsol": [5.191, 5.066, 5.112], "HSE06": [5.213, 5.084, 5.132]}, "no_value": {"LDA": "It relaxed to a structure nearer to the cubic phase. It ended 0.35 Å rms from the pure cubic phase, with 6 atoms over 0.7 Å from its sites, and 17% of the way to the polar phase."}, "what_explains_them_in_r²SCAN+rVV10": {"volume_per_cation_site_A3": 33.65, "density_g_per_cm3": 10.281, "by_element": {"Lu": {"coordination": 6.8, "bond_A": 2.247, "bader_charge_e": 2.22, "mean_born_charge_e": 3.83, "shift_against_O_pm_per_MV_per_cm": 1.18, "shift_against_O_pm_per_percent_of_strain": -0.26}, "Hf": {"coordination": 6.5, "bond_A": 2.126, "bader_charge_e": 2.72, "mean_born_charge_e": 5.1, "shift_against_O_pm_per_MV_per_cm": 1.05, "shift_against_O_pm_per_percent_of_strain": 0.14}, "O": {"coordination": 3.4, "bond_A": 2.143, "bader_charge_e": -1.38, "mean_born_charge_e": -2.55}}, "largest_shear_stress_that_the_held_shape_leaves_GPa": 1.3, "anions'_mean_polar_shift_A": 0.172, "vacancies'_and_guest_anions'_sites": [{"what": "anion vacancy", "bonded_sites": ["Hf", "Lu", "Lu"], "nearest_dopant_A": 2.0, "nearest_vacancy_A": 4.7}, {"what": "anion vacancy", "bonded_sites": ["Hf", "Hf", "Hf"], "nearest_dopant_A": 3.5, "nearest_vacancy_A": 5.8}, {"what": "anion vacancy", "bonded_sites": ["Hf", "Hf", "Hf"], "nearest_dopant_A": 3.5, "nearest_vacancy_A": 4.7}], "effective_polar_frequency_per_cm": 270, "ions'_part_of_the_permittivity_33": {"linear": 22.9, "between fields of ±1 MV/cm": 23.2}, "with_the_ions_clamped": {"e33_C_per_m2": 0.37, "C33_GPa": 446}, "ions'_part_of_e33_C_per_m2": {"linear": -0.05, "between strains of ±0.5%": -0.04}}}, "tetragonal (P4₂/nmc)": {"mean_static_permittivity": {"r²SCAN+rVV10": 26.5, "r²SCAN": 27.9, "PBEsol": 28.2, "LDA": 26.8, "HSE06": 26.8}, "static_permittivity's_principal_values": {"r²SCAN+rVV10": [23.7, 26.1, 29.6], "r²SCAN": [24.1, 29.4, 30.1], "PBEsol": [25.8, 28.1, 30.8], "LDA": [24.9, 25.7, 29.7], "HSE06": [23.6, 28.0, 28.8]}, "mean_optical_permittivity": {"r²SCAN+rVV10": 4.6, "r²SCAN": 4.58, "PBEsol": 4.99, "LDA": 5.02, "HSE06": 4.3}, "Hill_bulk_and_shear_moduli_GPa": {"r²SCAN+rVV10": [216, 84]}, "gap_eV": {"r²SCAN+rVV10": 4.6, "r²SCAN": 4.65, "PBEsol": 4.07, "LDA": 4.0, "HSE06": 5.89}, "lattice_constants_A": {"r²SCAN+rVV10": [5.101, 5.096, 5.099], "r²SCAN": [5.115, 5.11, 5.114], "PBEsol": [5.098, 5.094, 5.097], "LDA": [5.051, 5.047, 5.051], "HSE06": [5.115, 5.112, 5.116]}, "share_of_Hf_and_Zr_with_eight_bonds_of_those_that_vacancies_allow": {"r²SCAN+rVV10": 0.62, "r²SCAN": 0.49, "PBEsol": 0.62, "LDA": 0.62, "HSE06": 0.62}, "note": "In r²SCAN+rVV10 it's nearer to the cubic phase than to the tetragonal one.", "what_explains_them_in_r²SCAN+rVV10": {"volume_per_cation_site_A3": 33.13, "density_g_per_cm3": 10.44, "by_element": {"Lu": {"coordination": 7.3, "bond_A": 2.275, "bader_charge_e": 2.23, "mean_born_charge_e": 3.87, "shift_against_O_pm_per_MV_per_cm": 0.92}, "Hf": {"coordination": 6.8, "bond_A": 2.14, "bader_charge_e": 2.73, "mean_born_charge_e": 5.19, "shift_against_O_pm_per_MV_per_cm": 0.9}, "O": {"coordination": 3.6, "bond_A": 2.16, "bader_charge_e": -1.38, "mean_born_charge_e": -2.59}}, "largest_shear_stress_that_the_held_shape_leaves_GPa": 0.4, "anions'_mean_tetragonal_shift_along_a_b_c_A": [0.09, 0.03, 0.08], "vacancies'_and_guest_anions'_sites": [{"what": "anion vacancy", "bonded_sites": ["Hf", "Hf", "Hf", "Hf"], "nearest_dopant_A": 4.2, "nearest_vacancy_A": 5.7}, {"what": "anion vacancy", "bonded_sites": ["Hf", "Hf", "Hf", "Lu"], "nearest_dopant_A": 2.2, "nearest_vacancy_A": 5.7}, {"what": "anion vacancy", "bonded_sites": ["Hf", "Hf", "Hf", "Hf"], "nearest_dopant_A": 4.2, "nearest_vacancy_A": 5.7}], "effective_polar_frequency_per_cm": 257, "ions'_part_of_the_permittivity_33": {"linear": 22.7, "between fields of ±1 MV/cm": 22.9}}}, "monoclinic (P2₁/c)": {"mean_static_permittivity": {"r²SCAN+rVV10": 16.3, "r²SCAN": 16.6, "PBEsol": 17.1, "LDA": 16.4, "HSE06": 16.0}, "static_permittivity's_principal_values": {"r²SCAN+rVV10": [14.5, 16.7, 17.7], "r²SCAN": [14.7, 17.1, 18.0], "PBEsol": [15.1, 17.6, 18.6], "LDA": [14.5, 16.8, 17.8], "HSE06": [14.3, 16.5, 17.3]}, "mean_optical_permittivity": {"r²SCAN+rVV10": 4.4, "r²SCAN": 4.36, "PBEsol": 4.75, "LDA": 4.78, "HSE06": 4.09}, "Hill_bulk_and_shear_moduli_GPa": {"r²SCAN+rVV10": [186, 91]}, "gap_eV": {"r²SCAN+rVV10": 4.08, "r²SCAN": 4.13, "PBEsol": 3.61, "LDA": 3.56, "HSE06": 5.26}, "lattice_constants_A": {"r²SCAN+rVV10": [5.301, 5.154, 5.183], "r²SCAN": [5.324, 5.174, 5.191], "PBEsol": [5.305, 5.159, 5.182], "LDA": [5.252, 5.111, 5.141], "HSE06": [5.33, 5.186, 5.192]}, "what_explains_them_in_r²SCAN+rVV10": {"angles_deg": [90.0, 90.0, 98.9], "volume_per_cation_site_A3": 34.97, "density_g_per_cm3": 9.892, "by_element": {"Lu": {"coordination": 6.5, "bond_A": 2.231, "bader_charge_e": 2.21, "mean_born_charge_e": 3.79, "shift_against_O_pm_per_MV_per_cm": 0.52}, "Hf": {"coordination": 6.4, "bond_A": 2.114, "bader_charge_e": 2.71, "mean_born_charge_e": 5.03, "shift_against_O_pm_per_MV_per_cm": 0.49}, "O": {"coordination": 3.4, "bond_A": 2.131, "bader_charge_e": -1.37, "mean_born_charge_e": -2.52}}, "largest_shear_stress_that_the_held_shape_leaves_GPa": 0.9, "vacancies'_and_guest_anions'_sites": [{"what": "anion vacancy", "bonded_sites": ["Hf", "Lu", "Lu"], "nearest_dopant_A": 2.0, "nearest_vacancy_A": 5.5}, {"what": "anion vacancy", "bonded_sites": ["Hf", "Hf", "Hf"], "nearest_dopant_A": 3.8, "nearest_vacancy_A": 5.2}, {"what": "anion vacancy", "bonded_sites": ["Hf", "Hf", "Hf"], "nearest_dopant_A": 3.6, "nearest_vacancy_A": 5.2}], "effective_polar_frequency_per_cm": 338, "ions'_part_of_the_permittivity_33": {"linear": 12.2, "between fields of ±1 MV/cm": 12.3}}}}, "changes": {"from": "HfO2, stress-free", "the polar phase's mean static permittivity": {"r²SCAN+rVV10": 2.9, "r²SCAN": 2.0, "PBEsol": 2.8, "HSE06": 1.9, "methods_agree_on_the_sign": "yes"}, "the polar phase's e33, in C/m²": {"r²SCAN+rVV10": 1.72, "r²SCAN": 1.42, "PBEsol": 1.53, "HSE06": 1.49, "methods_agree_on_the_sign": "yes"}, "the polar phase's d33 with its plane clamped, in pm/V": {"r²SCAN+rVV10": 4.67, "r²SCAN": 3.59, "PBEsol": 4.16, "HSE06": 3.71, "methods_agree_on_the_sign": "yes"}, "the tetragonal phase's mean static permittivity": {"r²SCAN+rVV10": -53.1, "r²SCAN": -94.2, "PBEsol": -57.2, "LDA": -29.4, "HSE06": -54.5, "methods_agree_on_the_sign": "yes"}, "the monoclinic phase's mean static permittivity": {"r²SCAN+rVV10": -1.0, "r²SCAN": -1.0, "PBEsol": -1.1, "LDA": -1.1, "HSE06": -1.0, "methods_agree_on_the_sign": "yes"}}, "r²SCAN+rVV10_structure_of_the_polar_phase": {"cell_A": [[10.386, 0.0, 0.0], [0.0, 10.136, 0.0], [0.0, 0.0, 10.229]], "fractional_positions": {"Lu": "0.9929 0.9930 0.0008; 0.7576 0.4807 0.7202; 0.4911 0.7588 0.7360; 0.4990 0.4847 0.5041; 0.5155 0.2590 0.2519; 0.2527 0.5000 0.7496", "Hf": "0.9806 0.9888 0.5157; 0.0085 0.7551 0.7664; 0.0110 0.7677 0.2686; 0.9725 0.4874 0.9777; 0.0009 0.4952 0.4988; 0.0132 0.2501 0.7483; 0.0191 0.2616 0.2503; 0.7595 0.9882 0.7581; 0.7622 0.9939 0.2610; 0.7447 0.7714 0.0199; 0.7317 0.7529 0.5053; 0.7734 0.4930 0.2489; 0.7340 0.2579 0.0025; 0.7627 0.2514 0.4816; 0.4889 0.9969 0.9935; 0.4810 0.9833 0.4752; 0.5099 0.7461 0.2423; 0.4762 0.4932 0.0084; 0.5028 0.2697 0.7643; 0.2622 0.0027 0.7440; 0.2610 0.9922 0.2401; 0.2587 0.7553 0.9877; 0.2368 0.7576 0.5097; 0.2681 0.4902 0.2616; 0.2300 0.2643 0.0056; 0.2416 0.2576 0.5019", "O": "0.8645 0.8569 0.8855; 0.8782 0.8489 0.6359; 0.8647 0.8606 0.3870; 0.8839 0.8628 0.1428; 0.8852 0.6058 0.8292; 0.8421 0.5955 0.5524; 0.9411 0.5936 0.3198; 0.8471 0.6107 0.0849; 0.8631 0.3516 0.8698; 0.8950 0.3541 0.6131; 0.8810 0.3648 0.3682; 0.8842 0.3598 0.1188; 0.9247 0.0907 0.8247; 0.8198 0.0917 0.5908; 0.9132 0.1124 0.3521; 0.8156 0.1061 0.1007; 0.6210 0.8686 0.8766; 0.6271 0.9057 0.6151; 0.6102 0.8698 0.3705; 0.6384 0.9022 0.1280; 0.6154 0.6282 0.6264; 0.6818 0.6502 0.3304; 0.5839 0.6562 0.0705; 0.6044 0.4137 0.8665; 0.6329 0.3236 0.6161; 0.6425 0.3858 0.3716; 0.6376 0.4008 0.1177; 0.6720 0.1513 0.8321; 0.6511 0.1209 0.3765; 0.5676 0.1615 0.0679; 0.3607 0.8760 0.8678; 0.3737 0.8761 0.6113; 0.3600 0.8505 0.3680; 0.3946 0.8616 0.1165; 0.3938 0.6224 0.8693; 0.3500 0.6243 0.5978; 0.4323 0.5912 0.3315; 0.3236 0.6091 0.1074; 0.3643 0.3609 0.8864; 0.3821 0.3649 0.6373; 0.3690 0.3551 0.3828; 0.3742 0.3627 0.1300; 0.4301 0.0966 0.8230; 0.3584 0.1151 0.5774; 0.4196 0.0802 0.3134; 0.3157 0.0898 0.0683; 0.1247 0.8842 0.8703; 0.1267 0.8850 0.6279; 0.1103 0.9008 0.3794; 0.1393 0.8466 0.1294; 0.1184 0.6333 0.9081; 0.0937 0.6365 0.6212; 0.1719 0.6495 0.3521; 0.1061 0.3789 0.8725; 0.1345 0.3812 0.6179; 0.1235 0.3886 0.3725; 0.1285 0.4115 0.1224; 0.1779 0.1540 0.8350; 0.0892 0.1379 0.5888; 0.1781 0.1532 0.3297; 0.0782 0.1582 0.0919"}}, "notes_on_the_results": {"doubts": ["In every method the polar cell lies 38 to 39% of the way from the pure phase to the tetragonal phase, so its piezoelectric constants can be far from an undistorted one's.", "Of two searches for the stress-free polar phase, before any neutral vacancy was added, the less distorted cell was kept, which lay 39% of the way to another phase or variant. The other, at 44%, was 16 meV per formula unit lower in r²SCAN+rVV10.", "In every method the tetragonal cell has distorted with the cell's own period, and only 49 to 62% of the Hf and Zr that could have eight bonds keep them. That can halve its permittivity."]}, "run_times": ["one phase's search with PET-MAD, and its r²SCAN+rVV10 relaxations in our DFT code, 6 runs (93 atoms): 1,170 to 5,781 s each on 8 vCPUs (AMD EPYC).", "r²SCAN+rVV10 relaxations and responses to fields and strains, for 3 phases, in our DFT code (93 atoms): 4,316 s on 16 vCPUs (AMD EPYC).", "the phases relaxed again in r²SCAN, in our DFT code, with steps from PET-MAD (93 atoms): 221 s on 8 vCPUs (AMD EPYC).", "r²SCAN relaxations and responses to fields and strains, for 3 phases, in our DFT code (93 atoms): 2,545 s on 16 vCPUs (AMD EPYC).", "the phases relaxed again in PBEsol, in our DFT code, with steps from PET-MAD (93 atoms): 163 s on 8 vCPUs (AMD EPYC).", "PBEsol relaxations and responses to fields and strains, for 3 phases, in our DFT code (93 atoms): 1,554 s on 16 vCPUs (AMD EPYC).", "the phases relaxed again in LDA, in our DFT code, with steps from PET-MAD (93 atoms): 274 s on 8 vCPUs (AMD EPYC).", "LDA relaxations and responses to fields and strains, for 2 phases, in our DFT code (93 atoms): 819 s on 16 vCPUs (AMD EPYC).", "HSE06 relaxations and responses to fields and strains, for 3 phases, in our DFT code (93 atoms): 528 s on one H200."]}